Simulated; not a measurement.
{"formula": "Th2Ag", "space_group": "I4/mcm", "property": "surface energy and work function", "of": {"face": "(1 1 0)", "terminations": ["Th, with 2 Ag at 1.03 Å beneath it as cut", "2 Th, with Th at 1.66 Å beneath it as cut"]}, "method": {"name": "r²SCAN on a slab", "program": "dft", "known_error": "In our r²SCAN tests, work functions were 0.2 eV too low on average and up to 0.7 (37 faces of 16 crystals), and five elements' mean surface energies within 21% of measurement; compounds' are untested."}, "notes": ["The surface stress is rough: in our test on one face of a metal, it went from 0.8 to 1.9 N/m with the mesh and the thickness.", "The cut breaks 16.0 Th–Th (3.33 to 3.74 Å) and 12.8 Th–Ag (3.23 Å) bonds per nm², for the two new faces together.", "The slab's two sides differ, so its energy and stress are their means, and any pair of numbers is in the order of the terminations.", "The slab is bare and stoichiometric. A learned potential (PET-OMat) chose its cut and starting positions, from which r²SCAN relaxed it, with its middle held. A reconstruction may have been missed, and no other thickness was tried.", "The values leave out spin–orbit coupling."], "structure": {"cell": {"a": 7.612, "c": 5.803}, "sites": [["Th", "8h", 0.1546, 0.6546, 0], ["Ag", "4a", 0, 0, 0.25]], "relaxed_in": "r²SCAN", "starting_structure": "a measured one from the Crystallography Open Database", "slab": {"atoms": 18, "thickness_A": 16.1, "surface_cell": {"a": 5.8, "b": 6.11, "gamma": 61.7}}}, "values": {"mean_surface_energy_J_per_m2": 1.3, "work_function_eV": [3.23, 2.98], "mean_tensile_surface_stress_averaged_over_directions_N_per_m": 1.0, "outer_atoms_move_out_from_slab_middle_A": [{"Th": -0.38}, {"Th": -0.16}]}, "ground_state": {"method": "r²SCAN", "program": "dft", "energy_above_hull_meV_per_atom": 16, "magnetic_order": "none"}, "notes_on_the_results": {"notes": ["Another cut of this face gives 1.25 J/m², as the mean of its two sides.", "Another cut of this face gives 1.25 J/m²."]}, "run_times": {"this_property": ["The learned potential PET-OMat, first guess at the structure, which DFT may not use (6 atoms): 6 s on 4 vCPUs (AMD EPYC).", "The learned potential PET-OMat, screening and relaxations of candidate slabs, 3 runs (at most 112 atoms): from 24 s (1 face) to 2.5 min (13 faces) on 16 vCPUs, summing to 3.4 min.", "r²SCAN relaxation in a fixed cell, 5 runs (cell with vacuum): from 41 s (18 atoms, 49 k-points, 5 steps) to 3.2 min (36 atoms, 24 k-points, 6 steps) on 16 vCPUs (AMD EPYC), summing to 7.4 min.", "r²SCAN single point, 7 runs: from 36 s (18 atoms, 100 k-points, cell with vacuum) to 3.5 min (36 atoms, 54 k-points, cell with vacuum) on 16 vCPUs (AMD EPYC), summing to 9.7 min.", "r²SCAN single point, 3 runs (6 atoms): from 65 s (1,215 k-points) to 98 s (1,242 k-points) on 4 vCPUs (AMD EPYC), summing to 3.8 min.", "Together these used 5.7 vCPU-hours.", "These runs were for 5 cuts of its faces together."]}}